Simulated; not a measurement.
{"formula": "Na2U2O7", "space_group": "C2/m", "property": "refractive index and optical absorption", "method": {"name": "r²SCAN by independent particles, moved to HSE06's gap, without excitons, local fields, phonons or spin–orbit coupling", "program": "dft", "known_error": "In our tests on 54 crystals with direct gaps over 1.2 eV, it missed the refractive index measured below the gap by 3% on average, while Abbe numbers were about a quarter too high, and absorption near the edge was often only half the measured."}, "notes": ["The onsets share the error of HSE06's gap.", "The remaining notes are on the crystal's structure and ground state.", "Where empty 5f levels set the gap, that in r²SCAN can be far narrower than a hybrid functional's, and we haven't tested it against measurement.", "With spin–orbit coupling a gap in r²SCAN is usually too narrow, so it needn't be nearer the real one than the gap without."], "caution": "Some of these results are doubtful; see the notes after them.", "structure": {"cell": {"a": 12.806, "b": 7.805, "c": 6.902, "beta": 111.62}, "sites": [["Na", "2a", 0, 0, 0], ["Na", "2b", 0, 0.5, 0], ["Na", "4h", 0, 0.2455, 0.5], ["U", "4e", 0.25, 0.25, 0], ["U", "4i", 0.2593, 0, 0.5426], ["O", "4i", 0.1053, 0, 0.4488], ["O", "4i", 0.289, 0, 0.8986], ["O", "4i", 0.4148, 0, 0.6321], ["O", "8j", 0.0953, 0.2099, 0.89], ["O", "8j", 0.2431, 0.2958, 0.6811]], "relaxed_in": "r²SCAN", "starting_structure": "a calculated one from the Materials Project"}, "values": {"refractive_index_at_long_wavelengths": 1.96, "electronic_permittivity": 3.83, "refractive_index_at_589_nm": 2.01, "refractive_index_at_589_nm_by_polarisation": {"along b": 1.99, "at 54° from a": 2.02, "at 32° from c": 2.03}, "birefringence_at_long_wavelengths": 0.068, "birefringence_at_589_nm": 0.044, "abbe_number": 23, "onset_of_direct_absorption_at_1_per_μm_eV": 3.86, "onset_above_band_gap_eV": 0.23, "onset_of_direct_absorption_at_10_per_μm_eV": 4.28, "direct_absorption_at_589_nm_per_μm": 0, "efficiency_of_an_ideal_solar_cell_0.5_μm_thick_by_direct_absorption_percent": 0.2}, "ground_state": {"method": "r²SCAN", "program": "dft", "energy_above_hull_meV_per_atom": 0, "magnetic_order": "none"}, "notes_on_the_results": {"notes": ["Every transition is moved up by 1.68 eV, which makes the least direct gap 3.70 eV, as in HSE06. The band gap in HSE06 is 3.63 eV, and without phonons nothing is absorbed between the two.", "The transition across r²SCAN's least direct gap, at Γ, is forbidden or nearly so: its Kane energy 2|p|²/m is under 0.01 eV. No transition at that point up to 3.0 eV higher has a mean Kane energy of 1 eV.", "Some polarisation reaches 1 per μm at 3.82 eV, and at 4.69 eV all of them do, a spread of 0.87 eV. The first polarisation lies along b and the last perpendicular to the bc plane, 90° apart.", "Up to 11 eV, the mean ε₂, smoothed, has peaks of 4.0 at 4.9 eV and 3.0 at 8.6 eV.", "With an empty 5f shell, the real absorption can begin far under HSE06's gap. UO₃'s begins about 1 eV under it (Wei et al., Chem. Sci. 16, 6744, 2025), and uranyl salts absorb from 2.5 eV (Skrodzki et al., Sci. Rep. 8, 11629, 2018), though our HSE06 gives UO₂F₂ a gap of 5.0 eV. If p, d or f levels of uranium form a band edge, spin–orbit coupling mixes them, which can brighten a weak or forbidden transition, though not one that parity forbids, and can shrink the spread between polarisations. r²SCAN misplaces the f levels of uranium, so the transitions from or to them are unreliable.", "Spin–orbit coupling, which is left out, narrows the least direct gap by 0.47 eV, and may move the onsets by as much. A solar cell's efficiency could be far from this one.", "A uranyl group also absorbs light from about 2.5 eV (Skrodzki et al., 2018, Sci. Rep. 8, 11629), by an excitation within the group, which a band gap leaves out."]}, "run_times": {"this_property": ["HSE06 single point with band energies (22 atoms, 30 k-points, bands at 4 k-points): 2.4 min on 16 vCPUs (AMD EPYC).", "r²SCAN single point with independent-particle optics, 2 runs (22 atoms, 60 k-points): 34 s (1 k-point for the optics, 80 empty bands) and 9.3 min (116 empty bands) on 4 vCPUs (AMD EPYC).", "Together these used 78 vCPU-minutes."]}}